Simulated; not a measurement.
{"formula": "MgAl2O4", "space_group": "Fd-3m", "property": "a first look at the phonon spectrum and its stability", "method": {"name": "harmonic phonons in a learned potential, starting from the crystal as relaxed in r²SCAN", "program": "the learned potential PET-MAD", "settings": {"potential": "PET-MAD"}, "run_in": "PET-MAD", "by_quantity": ["standard entropy: PET-MAD, harmonic, on a structure that the potential relaxed and DFT didn't, at 298 K", "heat capacity: PET-MAD, harmonic, at constant volume, on a structure that the potential relaxed and DFT didn't, at 298 K", "highest phonon at Γ without LO–TO splitting: PET-MAD, harmonic, on a structure that the potential relaxed and DFT didn't"], "in_general": "The potential, and not DFT, relaxes the crystal. Force constants come from moving each atom in a supercell. A potential has no electric fields or spins, so the LO–TO splitting is missing. In PET-MAD, 14 of 217 non-magnetic crystals known at room temperature have imaginary modes, and nine in ten of the stable ones' entropies lie within 8% of measured ones (CRC Handbook; Robie and Hemingway, 1995). The potential gives the forces, and no DFT is run. Our own scripts relax the crystal, and find the force constants and frequencies at the calculated wavevectors. phonopy interpolates, and the scripts sum over its modes."}, "notes": ["Harmonic phonons in the learned potential PET-MAD, which learned r²SCAN, from moving each atom in a supercell at least 11 Å across. The potential itself relaxed the crystal, to 9.41 Å³ per atom, and every value here is for that structure, which DFT didn't relax. The potential has no electric fields, so a polar insulator's LO–TO splitting is missing, and the top of its spectrum may be too low.", "Dispersion: every mode's frequency in cm⁻¹ along three lines from Γ, in the reciprocal axes of the conventional cell, up to the wave that doubles the primitive cell. A point with * is interpolated."], "values": {"has_no_imaginary_phonon_by_a_learned_potential": true, "lowest_optical_phonon_at_Γ_(negative_if_imaginary)_by_a_learned_potential_in_cm⁻¹": 260, "highest_phonon_at_Γ_without_the_LO_shift_by_a_learned_potential_in_cm⁻¹": 767, "lowest_phonon_among_the_waves_that_double_the_cell_(negative_if_imaginary)_by_a_learned_potential_in_cm⁻¹": 141, "most_imaginary_phonon_(negative_or_0_if_there_is_none)_by_a_learned_potential_in_cm⁻¹": 0, "top_of_the_phonon_spectrum_by_a_learned_potential_in_cm⁻¹": 814, "mean_phonon_frequency_by_a_learned_potential_in_cm⁻¹": 466, "ratio_of_the_lowest_phonon_gap's_upper_edge_to_its_lower_(1_if_there_is_no_gap)_by_a_learned_potential": 1, "zero-point_energy_by_a_learned_potential_in_meV_per_atom": 86.6, "vibrational_entropy_at_298_K_by_a_learned_potential_in_J/(K·mol_of_atoms)": 11.6, "harmonic_heat_capacity_at_298_K_by_a_learned_potential_in_J/(K·mol_of_atoms)": 16.6}, "structure": {"origin_choice": 2, "cell": {"a": 8.084}, "sites": [["Mg", "8a", 0.125, 0.125, 0.125], ["Al", "16d", 0.5, 0.5, 0.5], ["O", "32e", 0.2636, 0.2636, 0.2636]], "relaxed_in": "r²SCAN", "starting_structure": "a measured one from the Crystallography Open Database"}, "notes_on_the_results": {"notes": ["Stability: no mode is imaginary at the wavevectors that were calculated, and the interpolation finds none between them, though it can miss a weak instability to a uniform strain.", "At Γ the optical modes are at 260 (×3), 303 (×3), 308 (×3), 340 (×3), 390 (×2), 408 (×2), 449 (×3), 468 (×3), 553 (×3), 577 (×3), 593 (×2), 656, 666 (×3), 668 (×3), 746 and 767 cm⁻¹. The whole spectrum's top is 814 cm⁻¹.", "On the zone's boundary, where a wave doubles the cell, the lowest mode at each point is 141 cm⁻¹ at L and 190 cm⁻¹ at X. The softest has 45% of its kinetic energy on O, 43% on Al and 12% on Mg, and moves the atoms mostly across the wavevector.", "The spectrum has no gap wider than 6 cm⁻¹.", "The mean frequency is 466 cm⁻¹. By element it is 374 for Mg, 422 for Al and 511 for O. At 298 K the root-mean-square displacement along one axis is 0.065 Å for Mg, 0.059 Å for Al and 0.064 Å for O.", "The zero-point energy is 86.6 meV per atom, and the vibrational free energy, with it, is 74 meV per atom at 298 K, 14 at 600 K and −118 at 1000 K. At 298 K the entropy is 11.6 and the heat capacity at constant volume 16.6 J/(K·mol of atoms), which is 66% of 3R. These leave out anharmonicity, thermal expansion and any part of the electrons or spins.", "Along (ζ, 0, 0), ζ = 0: 0 (×3), 260 (×3), 303 (×3), 308 (×3), 340 (×3), 390 (×2), 408 (×2), 449 (×3), 468 (×3), 553 (×3), 577 (×3), 593 (×2), 656, 666 (×3), 668 (×3), 746, 767; ζ = 1/2*: 125 (×2), 180, 241 (×2), 281, 296, 305 (×2), 332, 336 (×2), 338, 372 (×2), 384, 401, 421, 441 (×2), 443, 475 (×2), 484, 499 (×2), 515, 529, 575, 575, 589, 605 (×2), 625, 648 (×2), 686 (×2), 699, 702, 764, 780; ζ = 1: 190 (×2), 222 (×2), 296 (×2), 312 (×2), 324 (×2), 338 (×2), 379 (×2), 389 (×2), 422 (×2), 426 (×2), 439 (×2), 486 (×2), 491 (×2), 529 (×2), 535 (×2), 638 (×2), 640 (×2), 655 (×2), 655 (×2), 710 (×2), 785 (×2).", "Along (ζ, ζ, 0), ζ = 0: as above; ζ = 1/2*: 112, 186, 223, 235, 260, 283, 289, 304, 313, 327, 331, 354, 373, 377, 386, 396, 418, 422, 429, 440, 449, 460, 470, 474, 489, 492, 512, 549, 554, 575, 591, 606, 609, 617, 642, 651, 653, 674, 732, 755, 772, 797; ζ = 1: 190 (×2), 222 (×2), 296 (×2), 312 (×2), 324 (×2), 338 (×2), 379 (×2), 389 (×2), 422 (×2), 426 (×2), 439 (×2), 486 (×2), 491 (×2), 529 (×2), 535 (×2), 638 (×2), 640 (×2), 655 (×2), 655 (×2), 710 (×2), 785 (×2).", "Along (ζ, ζ, ζ), ζ = 0: as above; ζ = 1/4*: 83 (×2), 189, 248 (×2), 255, 304 (×2), 307, 318 (×2), 347, 353 (×2), 359, 406 (×2), 420 (×2), 439, 462 (×2), 471, 473 (×2), 523 (×2), 555, 581 (×2), 585, 590 (×2), 621, 651 (×2), 669 (×2), 692, 729, 757, 794; ζ = 1/2: 141 (×2), 213 (×2), 250, 283, 302 (×2), 348 (×2), 358 (×2), 358, 362, 385, 393, 420 (×2), 421, 433 (×2), 478 (×2), 480 (×2), 499 (×2), 569, 572, 576 (×2), 587 (×2), 640, 650 (×2), 653 (×2), 713, 764, 795, 810."]}, "run_times": {"this_calculation": ["The learned potential PET-MAD, relaxation, and finite-displacement phonons in a supercell (112 atoms, 84 displacements): 40 s on 4 vCPUs (AMD EPYC).", "phonopy, phonon spectrum and thermal properties from given force constants (14 atoms): 3 s on 4 vCPUs (AMD EPYC).", "phonopy, phonon dispersion from given force constants (14 atoms): 2 s on 4 vCPUs (AMD EPYC).", "Together these used 3.0 vCPU-minutes."]}}